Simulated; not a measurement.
{"material": "amorphous Si₃N₄", "defect": "Zn in place of Si", "method": "These results are calculated by density functional theory, in the hybrid HSE06 unless a key names another functional. The film is modelled by 6 periodic cells, with no surface, which were chosen from 32 for a low energy, a wide gap and few dangling bonds. First learned NEP potentials quenched them from the melt at about 20 K/ps and a chosen density, with springs against gas molecules, and the learned PET-MAD-S 1.6 annealed those. r²SCAN then aged each by keeping whichever of over 100 local disturbances lowered it, and r²SCAN+rVV10 relaxed it to zero stress. Plain r²SCAN then relaxed its atoms once more. Each site is a random Si atom of a cell. The film only relaxes about the defect, and isn't melted or annealed with it, so an impurity that was there during growth may be bonded otherwise. Our plane-wave PAW DFT code relaxed each charge at fixed volume and spin, first in r²SCAN (500 eV) from distorted starts and from the neighbouring charges' structures, and then in HSE06 (450 eV) from the best of those, at Γ. Spin–orbit coupling and zero-point motion are left out. Charged cells have Kumagai and Oba's correction, and vertical levels that of Gake et al., both in our own code, with the film's dielectric constants from perturbation theory in r²SCAN, at Γ in one to three of its cells.", "known_error": "In our tests, mostly on vacancies, H and main-group guests in oxides and nitrides, a site's thermodynamic level in HSE06 moved by 0.05 eV in VASP at the same structures (root mean square), by 0.2 in a cell four times as large, and by 0.2 with 60% more starts, which moved a mean of six sites by 0.1. Most hardly moved, and a few by 1 eV or more. Those starts moved HSE06's vertical levels by 0.4 eV, and formation energies in both HSE06 and r²SCAN by 0.2, apart from two sites in Si₃N₄. Where we compared them, HSE06's gaps of such cells lay from about 1.5 eV under measured ones (SiO₂ and AlN) to about 1 over (Nb₂O₅), so whether a level near an edge is in a real film's gap isn't settled.", "check_against_measurements": "We found no measured level of an identified defect in an amorphous nitride. In HSE06, eleven vertical levels in amorphous oxides were 0.9 eV from measured absorption, photoemission and detrapping energies (root mean square), which misses our bar of 0.6, though an absorption also has the attraction that these leave out. The error in a change was 1.2 eV, against 2.1 for predicting none. HSE06's thermodynamic levels in two silicate glasses failed against redox potentials in melts: under 80% of pairs were in order, and changes were worse than predicting none. A melt compensates each charge and these cells don't, and the errors follow the defect's charge, by about 1 eV for each unit.", "definitions": "A level is the Fermi level at which two relaxed charges are equal in energy, whatever barrier lies between them. A vertical level keeps the atoms of its first charge, and has no attraction between electron and hole. Each method's edges are its own highest filled and lowest empty levels of the same cell with nothing added. They can be tail states, and they and the film's own traps can lie on the miscoordinated atoms that a fast quench leaves. U is the level at which a charge gains an electron less that at which it loses one. It is given only at sites where every carrier is on or beside the defect, and the spin on the Zn changes in both steps with no bond between anions made or broken, so its mean needn't be the difference of the mean levels. A carrier counts as spread if under about half of it lies in a sphere of 15 atoms' volume. So small a cell can't hold a shallow, hydrogen-like state. A state with no unpaired electron is spin-restricted. Each method has its own state of each charge, which is the lowest that it found, except that one with a spread carrier has to be 0.7 eV lower to count, and one with a carrier trapped elsewhere 0.5 eV. Charges that weren't tried can be lower, as the film itself can trap further carriers. A bond is any contact within 0.45 Å of the covalent radii's sum that no third atom bridges at over 80°. Formation energies have the Fermi level at the method's own valence edge, and exchange atoms with hcp Zn and Si. They leave out what the glass itself gained, where undoing the defect shows a gain. If the Zn held all the change, its formal valence would be the charge plus 4. An atom's spin or share is that in its Voronoi cell.", "charges_tried": ["0", "−1", "−2"], "site": "1 of 6", "place_angstrom": [7.46, 9.94, 11.36], "bonds_of_the_Si_that_was_there_in_r2scan": "N at 1.66, N at 1.72, N at 1.78, N at 1.85 Å", "the_host_cells_atoms_by_number_of_bonds_in_r2scan": {"N": {"2": 2, "3": 59, "4": 3}, "Si": {"4": 47, "5": 1}}, "structure_before_relaxing_made_from_the_r2scan_host": {"lattice_angstrom": [[10.575, -0.064, 0.261], [-0.064, 10.598, 0.263], [0.263, 0.264, 11.013]], "positions_angstrom": {"N1": [5.86, 10.84, 11.1], "N2": [1.04, 10.21, 10.11], "N3": [1.37, 6.85, 0.72], "N4": [6.43, 2.37, 1.78], "N5": [6.8, 9.66, 8.43], "N6": [8.39, 6.2, 10.45], "N7": [9.11, 1.7, 3.11], "N8": [3.41, 5.21, 10.64], "N9": [2.42, 2.71, 6.55], "N10": [6.67, 8.37, 11.04], "N11": [2.14, 8.82, 8.37], "N12": [4.31, 4.57, 7.54], "N13": [10.57, 7.93, 3.21], "N14": [2.46, 6.14, 8.75], "N15": [5.8, 4.85, 0.33], "N16": [7.61, 4.13, 3.67], "N17": [10.26, 10.36, 1.89], "N18": [6.0, 1.8, 7.98], "N19": [4.03, 0.7, 6.29], "N20": [7.78, 2.88, 6.27], "N21": [1.61, 2.52, 3.01], "N22": [7.38, 2.46, 10.07], "N23": [0.66, 5.0, 5.82], "N24": [8.38, 9.47, 3.97], "N25": [6.26, 0.21, 5.34], "N26": [8.85, 6.24, 7.53], "N27": [10.48, 2.3, 5.57], "N28": [8.78, 1.52, 8.12], "N29": [8.35, 6.68, 4.36], "N30": [3.2, 0.76, 8.81], "N31": [2.04, 1.33, 0.42], "N32": [7.31, 10.53, 1.84], "N33": [10.16, 8.44, 5.83], "N34": [1.06, 0.19, 6.83], "N35": [1.49, 5.61, 3.24], "N36": [4.04, 6.52, 1.69], "N37": [0.43, 5.0, 10.42], "N38": [5.37, 7.15, 4.33], "N39": [10.44, 2.09, 10.45], "N40": [3.53, 3.65, 1.97], "N41": [6.86, 6.54, 2.11], "N42": [10.54, 3.8, 8.13], "N43": [7.3, 8.27, 6.18], "N44": [0.49, 6.99, 7.58], "N45": [6.46, 5.39, 5.93], "N46": [9.54, 5.72, 2.01], "N47": [3.12, 4.54, 4.73], "N48": [3.68, 8.89, 10.78], "N49": [2.29, 3.32, 9.22], "N50": [8.63, 10.54, 10.34], "N51": [7.07, 4.43, 8.45], "N52": [9.64, 9.11, 8.41], "N53": [4.94, 8.86, 2.1], "N54": [4.69, 2.59, 10.42], "N55": [8.99, 0.14, 5.95], "N56": [4.15, 0.78, 2.23], "N57": [5.3, 2.98, 5.49], "N58": [2.66, 7.0, 5.89], "N59": [3.76, 9.32, 4.57], "N60": [6.28, 6.78, 8.38], "N61": [2.3, 9.06, 2.24], "N62": [4.75, 8.52, 6.75], "N63": [8.3, 3.71, 0.99], "N64": [0.56, 10.64, 4.13], "Si65": [5.8, 1.62, 9.67], "Si66": [0.72, 9.53, 2.73], "Si67": [7.63, 9.87, 5.49], "Si68": [2.42, 4.09, 3.21], "Si69": [3.72, 9.75, 2.94], "Si70": [4.95, 8.96, 0.35], "Si71": [2.12, 7.3, 7.59], "Si72": [2.7, 9.78, 9.67], "Si73": [0.77, 0.85, 11.01], "Si74": [4.17, 4.9, 0.93], "Si75": [7.39, 2.81, 8.03], "Si76": [10.58, 10.13, 5.98], "Si77": [6.89, 6.89, 5.23], "Si78": [8.92, 1.62, 9.87], "Si79": [9.34, 8.07, 4.35], "Si80": [0.84, 3.38, 6.35], "Si81": [9.26, 5.02, 0.46], "Si82": [5.87, 5.29, 7.54], "Si83": [10.4, 5.42, 7.49], "Si84": [5.35, 7.23, 2.63], "Si85": [7.79, 5.95, 8.82], "Si86": [7.97, 2.89, 2.5], "Si87": [0.63, 3.56, 9.45], "Si88": [6.81, 3.87, 5.22], "Si89": [6.26, 8.34, 7.6], "Si90": [1.91, 5.74, 4.95], "Si91": [9.7, 7.76, 7.34], "Si92": [5.56, 1.5, 6.33], "Si93": [8.32, 10.19, 8.65], "Si94": [6.71, 3.36, 0.37], "Si95": [8.81, 0.06, 2.5], "Si96": [3.34, 4.7, 8.97], "Si97": [8.1, 5.7, 3.0], "Si98": [3.16, 2.06, 9.98], "Si99": [0.45, 6.52, 2.19], "Si100": [6.74, 6.39, 0.4], "Si101": [1.89, 6.0, 10.43], "Si102": [9.05, 1.78, 6.37], "Si103": [2.88, 2.01, 1.82], "Si104": [3.81, 3.69, 6.05], "Si105": [0.2, 1.76, 3.68], "Si106": [4.66, 10.0, 5.84], "Si107": [2.61, 1.06, 7.12], "Si108": [0.65, 9.73, 8.48], "Si109": [2.79, 7.73, 1.17], "Si110": [4.08, 7.78, 5.33], "Si111": [5.81, 0.81, 1.54], "Zn112": [7.46, 9.94, 11.36]}}, "gap_in_hse06_ev": 4.44, "gap_in_r2scan_ev": 3.48, "levels": [{"charges": "0/−1", "above_valence_edge_in_hse06_ev": 1.22, "below_conduction_edge_in_hse06_ev": 3.22, "above_valence_edge_in_r2scan_ev": 0.35, "notes_on_hse06": ["Here a carrier lies mainly on the film's atoms beyond the defect's first neighbours at charge 0, in a trap that the film has anyway or that the defect made."]}, {"charges": "−1/−2", "above_valence_edge_in_hse06_ev": 1.15, "below_conduction_edge_in_hse06_ev": 3.28, "above_valence_edge_in_r2scan_ev": 0.63, "notes_on_hse06": ["Here the spin changes on the atoms beside the Zn, and hardly on the Zn itself."]}, {"charges": "0/−2", "above_valence_edge_in_hse06_ev": 1.18, "below_conduction_edge_in_hse06_ev": 3.25, "above_valence_edge_in_r2scan_ev": 0.49, "notes_on_hse06": ["Here a carrier lies mainly on the film's atoms beyond the defect's first neighbours at charge 0, in a trap that the film has anyway or that the defect made."]}], "vertical_levels": [{"from_charge": "−1", "to_charge": "−2", "above_valence_edge_in_hse06_ev": 2.15, "below_conduction_edge_in_hse06_ev": 2.29}], "states_in_hse06": [{"charge": "0", "unpaired_electrons": 0, "carriers": "some trapped elsewhere in the film", "lowest_of_the_charges_tried_at_fermi_levels": "below 1.18 eV", "formation_energy_in_r2scan_ev": 3.35, "bonds_of_the_added_Zn": "N at 1.93, N at 1.94, N at 2.01 Å", "new_bonds_between_anions": ["N14–N44 at 1.48 Å"], "trapped_pairs": [{"what": "two holes, in a new bond", "mainly_on": [{"atom": "N14", "from_the_added_atom_angstrom": 6.4, "bonds": "N at 1.48, Si at 1.75, Si at 1.76 Å"}, {"atom": "N44", "from_the_added_atom_angstrom": 5.8, "bonds": "N at 1.48, Si at 1.74, Si at 1.79, Si at 1.95 Å"}]}], "other_minima": [{"uncorrected_energy_over_this_in_hse06_ev": 0.67, "unpaired_electrons": 2}, {"uncorrected_energy_over_this_in_hse06_ev": 0.94, "unpaired_electrons": 2}, {"uncorrected_energy_over_this_in_hse06_ev": 1.81, "unpaired_electrons": 0}], "unpaired_electrons_tried_in_either_method": [0, 2], "starts": {"HSE06": 5, "r²SCAN": 17}, "largest_force_ev_per_angstrom": 0.025, "relaxed_positions_of_atoms_that_moved_over_0.15_angstrom": {"N1": [5.6, 11.06, 11.12], "N8": [3.44, 5.42, 10.38], "N10": [6.52, 8.23, 10.94], "N11": [2.16, 8.98, 8.28], "N14": [2.02, 6.47, 8.62], "N20": [7.68, 2.76, 6.14], "N24": [8.48, 9.47, 4.1], "N26": [9.08, 6.25, 7.61], "N28": [8.85, 1.93, 8.12], "N32": [7.25, 10.59, 2.06], "N33": [10.24, 8.38, 5.98], "N40": [3.41, 3.7, 1.8], "N43": [7.16, 8.23, 6.12], "N44": [0.85, 6.8, 7.77], "N52": [9.72, 8.94, 8.6], "N54": [4.56, 2.86, 10.06], "N62": [4.56, 8.35, 6.8], "Si70": [5.04, 9.08, 0.26], "Si71": [2.59, 7.59, 7.42], "Si83": [10.54, 5.33, 7.51], "Si91": [10.0, 7.69, 7.52], "Si93": [8.26, 9.76, 8.96], "Si96": [3.7, 4.19, 9.2], "Si110": [4.11, 7.74, 5.16], "Zn112": [7.84, 9.53, 11.71]}}, {"charge": "−1", "unpaired_electrons": 1, "carriers": "on or beside the defect", "formation_energy_in_r2scan_ev": 3.7, "correction_included_in_hse06_ev": 0.15, "bonds_of_the_added_Zn": "N at 1.91, N at 1.99, N at 1.99 Å", "atoms_with_most_spin": [{"atom": "N32", "spin": 0.68, "from_the_added_atom_angstrom": 2.0, "bonds": "Si at 1.73, Si at 1.80, Zn at 1.99 Å"}, {"atom": "N24", "spin": 0.12, "from_the_added_atom_angstrom": 3.5, "bonds": "Si at 1.74, Si at 1.75, Si at 1.76 Å"}, {"atom": "N4", "spin": 0.11, "from_the_added_atom_angstrom": 4.1, "bonds": "Si at 1.71, Si at 1.75, Si at 1.78 Å"}], "other_minima": [{"uncorrected_energy_over_this_in_hse06_ev": -0.16, "unpaired_electrons": 1, "carriers": "some trapped elsewhere in the film"}], "unpaired_electrons_tried_in_either_method": [1], "starts": {"HSE06": 4, "r²SCAN": 9}, "largest_force_ev_per_angstrom": 0.021, "relaxed_positions_of_atoms_that_moved_over_0.15_angstrom": {"N10": [6.52, 8.16, 10.96], "N28": [8.85, 1.85, 8.11], "N32": [7.25, 10.53, 2.11], "Si93": [8.27, 9.84, 8.95], "Zn112": [7.81, 9.51, 11.64]}}, {"charge": "−2", "unpaired_electrons": 0, "lowest_of_the_charges_tried_at_fermi_levels": "above 1.18 eV", "formation_energy_in_r2scan_ev": 4.33, "correction_included_in_hse06_ev": 0.69, "bonds_of_the_added_Zn": "N at 1.93, N at 1.93, N at 2.01 Å", "unpaired_electrons_tried_in_either_method": [0], "starts": {"HSE06": 2, "r²SCAN": 7}, "largest_force_ev_per_angstrom": 0.016, "relaxed_positions_of_atoms_that_moved_over_0.15_angstrom": {"N1": [5.69, 10.96, 11.12], "N10": [6.52, 8.18, 10.95], "N20": [7.68, 2.8, 6.18], "N28": [8.85, 1.9, 8.12], "N32": [7.26, 10.61, 2.02], "N52": [9.65, 8.97, 8.48], "N54": [4.65, 2.75, 10.25], "Si93": [8.27, 9.8, 8.95], "Zn112": [7.81, 9.54, 11.67]}}]}